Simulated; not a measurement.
{"material": "NbSi₂ on CdSe(0001)", "family": "semiconductors under one contact", "design": {"semiconductor": "CdSe", "face": "(0001)", "contact": "NbSi2"}, "name": "NbSi₂ on CdSe(0001)", "semiconductor": "CdSe", "semiconductor_face": "(0001)", "contact": "NbSi2", "contact_structure": "CrSi₂ type", "contact_space_group": "P6_222", "spin": "none, so any magnetic order is left out", "terminating_element": null, "segregated_element": null, "method": "Periodic cells of alternating semiconductor and contact, each with two interfaces and its own orientation of the contact, which takes the strain. The learned potential PET-MAD chose each cell's endings and arrangement. Our DFT code then relaxed all but the semiconductor's middle in r²SCAN (PAW, 480 eV). A barrier joins r²SCAN's Fermi level to the bulk's HSE06 band edges through the electrostatic potential in that middle, with spin–orbit coupling in the valence edge. It is the named face's, and the interface energy is the mean of that face's and the opposite one's. The interface energy is against the bulk semiconductor and the strained contact, whose strain energy is the learned potential's, at the chemical potentials given, which are in the middle of any range that is left free, and against the pure element for any added atoms. That with no reservoir has each cell at the potentials that favour it least, of those that the two crystals allow. A relaxation has settled once its forces are under 0.12 eV/Å and the next step promises under 0.03 eV, or once they are under 0.35 eV/Å and two steps have gained under 0.03 eV.", "check_against_measurements": {"summary": "The calculated electron barriers were compared with 84 published values, for cleanly laid metals and a few silicides on 16 semiconductors, and their difference between two semiconductors under one contact was 0.42 eV off (root mean square), or 0.38 eV without two partly finished cases. Diamond, SiC, GaN and ZnO were then set aside, as their barriers had been 0.6 to 1.2 eV off in separate checks of changing the contact, and on the other eleven it was 0.30 eV off, against 0.58 eV for predicting none, with barriers that were 0.16 eV too low on average, and nearly 0.4 eV on ZnS, ZnTe and CdTe. The difference between two contacts on one III–V crystal was worse than predicting none, and so was that between two nitrides or other such compounds on Si or Ge. On Ge, counting a later comparison, six of the seven contacts that were calculated under 0.35 eV measure 0.49 to 0.60. The ordered alloys, InAs, GaSb, AlSb, AlP, BP, BAs, BeTe, CdSe, the polar faces of CdS, compound contacts on any of these but Si and Ge, hole barriers, interface energies and the effect of changing the face are unchecked.", "properties": {"electron barrier": {"bar": "missed, with an error in a change of 0.42 eV, against a bar of 0.40 and 1.50 for predicting no change, once two partly finished cases are counted", "least_change_taken_as_resolved": "0.45 eV"}}, "failed": {"a barrier's change between two contacts on one III–V crystal": "an error in a change of 0.22 eV, against a bar of 0.40 and 0.17 for predicting no change", "a barrier's change between two nitrides or other such compounds on Si or Ge": "an error in a change of 0.36 eV, against a bar of 0.40 and 0.26 for predicting no change"}}, "notes": ["with one cell, the barrier is that of the arrangement found, and another search could give a different one", "on this polar face the barrier is rough, as the potential's slope in the semiconductor's middle is followed in a straight line to the face", "every interface is clean and at 0 K; the search lets the outer 3 to 4 Å of each crystal mix, which for a reactive metal can take up most or all of the contact, as that may be only 11 Å thick", "the search is short and can miss the lowest arrangement, and the barriers have no image lowering or band bending", "the k-mesh is shifted to leave out the zone's centre, so states at a band's very edge aren't sampled; a negative barrier means that the Fermi level lies in the band, and its size is rough", "VASP supplied the band edges' small steps from the k-mesh to the true extrema, and the spin–orbit shift", "the search could add or remove outer atoms, so the element that meets the contact needn't be the one that usually ends this face"], "caution": "Some of these results are doubtful; see the notes after them.", "electron_barrier_eV": -0.28, "hole_barrier_eV": 1.69, "hse06_band_gap_eV": 1.41, "interface_energy_J_per_m2": 1.53, "interface_energy_with_no_reservoir_J_per_m2": 2.01, "values_are": "means over the cells", "cells_without_a_result": 0, "barrier_standard_error_eV": 0.14, "barrier_standard_error_is": "from the 0.14 eV by which such a contact's cells usually scatter", "chemical_potentials_against_the_elements_eV": {"Cd": -0.76, "Se": -0.76, "Nb": -0.8, "Si": -0.4}, "cells": [{"contact_face": "(0001)", "contact_strains_percent": [4.7, 4.7], "area_angstrom2": 65.4, "formula": "Cd28Nb25Se32Si48", "electron_barrier_eV": -0.28, "hole_barrier_eV": 1.69, "interface_energy_J_per_m2": 1.53, "rough_electron_barrier_at_the_opposite_face_eV": -0.04, "k_mesh": [4, 4, 1], "largest_force_eV_per_angstrom": 0.116, "relaxation_settled": true, "thickest_mixed_layer_angstrom": 0.0, "contact_atoms": 73, "contact_atoms_over_3.6_angstrom_from_the_semiconductors": 56, "structure_from_the_learned_potential": {"lattice_angstrom": [[8.692, 0.0, 0.0], [-4.346, 7.528, 0.0], [0.568, -3.412, 44.273]], "species": ["Si", "Si", "Si", "Si", "Si", "Si", "Nb", "Nb", "Nb", "Si", "Si", "Nb", "Si", "Si", "Si", "Nb", "Nb", "Si", "Se", "Se", "Se", "Se", "Cd", "Cd", "Cd", "Cd", "Se", "Se", "Se", "Se", "Cd", "Cd", "Cd", "Cd", "Se", "Se", "Se", "Se", "Cd", "Cd", "Cd", "Cd", "Se", "Se", "Se", "Se", "Cd", "Cd", "Cd", "Cd", "Se", "Se", "Se", "Se", "Cd", "Cd", "Cd", "Cd", "Se", "Se", "Se", "Se", "Cd", "Cd", "Cd", "Cd", "Se", "Se", "Se", "Se", "Cd", "Cd", "Cd", "Cd", "Se", "Se", "Se", "Se", "Nb", "Si", "Si", "Nb", "Si", "Si", "Nb", "Si", "Nb", "Si", "Nb", "Nb", "Nb", "Si", "Si", "Si", "Si", "Si", "Si", "Si", "Si", "Si", "Nb", "Nb", "Nb", "Si", "Si", "Si", "Nb", "Nb", "Nb", "Si", "Si", "Si", "Si", "Si", "Si", "Si", "Si", "Si", "Nb", "Nb", "Nb", "Si", "Si", "Si", "Si", "Si", "Si", "Nb", "Nb", "Nb", "Si", "Si", "Si"], "cartesian_positions_angstrom": [[2.13, 1.385, -17.497], [5.125, 1.35, -17.486], [0.793, 3.848, -17.496], [2.195, 6.445, -17.483], [-3.558, 6.325, -17.487], [-2.188, 3.895, -17.482], [-0.702, 6.346, -17.49], [3.627, 3.869, -17.489], [-0.682, 1.422, -17.419], [4.452, 0.181, -15.434], [4.395, 5.234, -15.401], [1.508, 5.199, -15.377], [2.806, 2.484, -15.396], [-1.411, 4.924, -15.39], [7.268, 0.027, -15.369], [1.529, 0.026, -15.36], [5.686, 2.632, -15.347], [0.204, 2.781, -15.152], [4.647, 2.634, -12.832], [-2.25, 6.741, -12.84], [-0.118, 2.429, -12.782], [1.816, 5.878, -12.753], [3.941, 7.337, -12.059], [-2.037, 4.195, -11.99], [4.405, 0.152, -11.839], [2.236, 3.422, -11.866], [4.268, 7.518, -9.382], [-2.111, 3.861, -9.338], [2.212, 3.675, -9.244], [4.361, 0.023, -9.218], [2.174, 6.215, -8.405], [4.461, 2.547, -8.397], [-2.229, 6.349, -8.404], [-0.02, 2.481, -8.406], [2.173, 6.273, -5.757], [4.346, 2.509, -5.757], [-2.173, 6.273, -5.757], [0.0, 2.509, -5.757], [0.0, 0.0, -4.877], [6.519, 3.764, -4.877], [0.0, 7.528, -4.877], [2.173, 3.764, -4.877], [0.0, 0.0, -2.212], [6.519, 3.764, -2.212], [0.0, 7.528, -2.212], [2.173, 3.764, -2.212], [2.173, 6.273, -1.332], [4.346, 2.509, -1.332], [-2.173, 6.273, -1.332], [0.0, 2.509, -1.332], [2.173, 6.273, 1.332], [4.346, 2.509, 1.332], [-2.173, 6.273, 1.332], [0.0, 2.509, 1.332], [0.0, 0.0, 2.212], [6.519, 3.764, 2.212], [0.0, 7.528, 2.212], [2.173, 3.764, 2.212], [0.0, 0.0, 4.877], [6.519, 3.764, 4.877], [0.0, 7.528, 4.877], [2.173, 3.764, 4.877], [2.173, 6.273, 5.757], [4.346, 2.509, 5.757], [-2.173, 6.273, 5.757], [0.0, 2.509, 5.757], [2.106, 6.237, 8.357], [4.349, 2.677, 8.438], [-2.165, 6.308, 8.55], [0.184, 2.524, 8.439], [4.385, 0.177, 9.071], [8.573, 0.035, 9.196], [6.659, 3.691, 9.155], [2.315, 3.925, 9.727], [4.005, 5.839, 11.382], [0.309, 6.932, 11.626], [1.694, 2.262, 11.825], [-1.78, 3.828, 11.881], [-2.25, 6.574, 11.936], [5.579, 2.879, 13.786], [2.884, 3.082, 13.785], [-0.099, 2.996, 13.867], [1.319, 5.343, 13.933], [7.155, 0.62, 13.937], [4.142, 5.551, 13.946], [1.235, 0.423, 13.938], [4.242, 0.459, 13.962], [-1.497, 5.502, 14.039], [2.038, 6.755, 16.039], [2.087, 1.736, 16.018], [-2.362, 4.213, 16.041], [-0.934, 1.768, 16.03], [0.672, 4.194, 16.048], [3.429, 4.25, 16.074], [-3.714, 6.753, 16.059], [5.013, 1.74, 16.076], [-0.886, 6.775, 16.079], [-1.621, 2.927, 18.192], [2.717, 5.433, 18.189], [2.723, 0.424, 18.189], [-0.143, 5.477, 18.192], [-0.128, 0.488, 18.194], [4.21, 2.986, 18.218], [1.359, 3.035, 18.185], [-2.996, 5.556, 18.191], [5.707, 0.539, 18.195], [-0.133, 2.982, 20.34], [4.208, 5.498, 20.339], [4.212, 0.466, 20.339], [-1.623, 5.552, 20.344], [7.076, 0.53, 20.345], [2.724, 3.048, 20.35], [1.355, 0.41, 20.345], [5.703, 2.918, 20.352], [1.348, 5.429, 20.342], [-0.924, 1.724, 22.486], [3.414, 4.242, 22.489], [-0.932, 6.741, 22.492], [2.043, 1.724, 22.496], [-2.31, 4.234, 22.499], [2.035, 6.739, 22.498], [0.664, 4.233, 22.494], [-3.679, 6.742, 22.493], [5.004, 1.723, 22.491], [-1.612, 2.904, 24.634], [2.747, 5.422, 24.664], [2.719, 0.404, 24.645], [-0.137, 5.48, 24.639], [-0.138, 0.464, 24.631], [4.216, 2.99, 24.637], [1.36, 3.052, 24.646], [-3.016, 5.551, 24.654], [5.687, 0.537, 24.642]]}, "structure_relaxed_in_r2scan": {"lattice_angstrom": [[8.692, 0.0, 0.0], [-4.346, 7.528, 0.0], [0.708, -3.454, 44.383]], "species": ["Si", "Si", "Si", "Si", "Si", "Si", "Nb", "Nb", "Nb", "Si", "Si", "Nb", "Si", "Si", "Si", "Nb", "Nb", "Si", "Se", "Se", "Se", "Se", "Cd", "Cd", "Cd", "Cd", "Se", "Se", "Se", "Se", "Cd", "Cd", "Cd", "Cd", "Se", "Se", "Se", "Se", "Cd", "Cd", "Cd", "Cd", "Se", "Se", "Se", "Se", "Cd", "Cd", "Cd", "Cd", "Se", "Se", "Se", "Se", "Cd", "Cd", "Cd", "Cd", "Se", "Se", "Se", "Se", "Cd", "Cd", "Cd", "Cd", "Se", "Se", "Se", "Se", "Cd", "Cd", "Cd", "Cd", "Se", "Se", "Se", "Se", "Nb", "Si", "Si", "Nb", "Si", "Si", "Nb", "Si", "Nb", "Si", "Nb", "Nb", "Nb", "Si", "Si", "Si", "Si", "Si", "Si", "Si", "Si", "Si", "Nb", "Nb", "Nb", "Si", "Si", "Si", "Nb", "Nb", "Nb", "Si", "Si", "Si", "Si", "Si", "Si", "Si", "Si", "Si", "Nb", "Nb", "Nb", "Si", "Si", "Si", "Si", "Si", "Si", "Nb", "Nb", "Nb", "Si", "Si", "Si"], "cartesian_positions_angstrom": [[1.975, 1.471, -17.516], [5.052, 1.421, -17.558], [0.734, 3.874, -17.564], [2.04, 6.522, -17.519], [-3.617, 6.32, -17.494], [-2.422, 3.96, -17.554], [-0.797, 6.32, -17.478], [3.527, 3.901, -17.606], [-0.828, 1.498, -17.456], [4.342, 0.294, -15.543], [4.223, 5.208, -15.443], [1.479, 5.222, -15.431], [2.785, 2.61, -15.462], [-1.141, 4.29, -15.519], [7.309, -0.077, -15.402], [1.368, 0.127, -15.367], [5.41, 2.701, -15.315], [0.448, 2.551, -15.0], [4.719, 2.598, -12.698], [-2.19, 6.707, -12.924], [0.043, 2.444, -12.641], [1.871, 5.876, -12.763], [4.007, 7.342, -12.15], [-1.935, 4.187, -12.068], [4.425, 0.092, -11.828], [2.375, 3.483, -11.773], [4.297, 7.498, -9.414], [-2.073, 3.857, -9.36], [2.232, 3.681, -9.159], [4.37, 0.019, -9.202], [2.198, 6.235, -8.416], [4.507, 2.554, -8.412], [-2.221, 6.331, -8.416], [-0.018, 2.45, -8.427], [2.173, 6.273, -5.757], [4.346, 2.509, -5.757], [-2.173, 6.273, -5.757], [0.0, 2.509, -5.757], [0.0, 0.0, -4.877], [6.519, 3.764, -4.877], [0.0, 7.528, -4.877], [2.173, 3.764, -4.877], [0.0, 0.0, -2.212], [6.519, 3.764, -2.212], [0.0, 7.528, -2.212], [2.173, 3.764, -2.212], [2.173, 6.273, -1.332], [4.346, 2.509, -1.332], [-2.173, 6.273, -1.332], [0.0, 2.509, -1.332], [2.173, 6.273, 1.332], [4.346, 2.509, 1.332], [-2.173, 6.273, 1.332], [0.0, 2.509, 1.332], [0.0, 0.0, 2.212], [6.519, 3.764, 2.212], [0.0, 7.528, 2.212], [2.173, 3.764, 2.212], [0.0, 0.0, 4.877], [6.519, 3.764, 4.877], [0.0, 7.528, 4.877], [2.173, 3.764, 4.877], [2.173, 6.273, 5.757], [4.346, 2.509, 5.757], [-2.173, 6.273, 5.757], [0.0, 2.509, 5.757], [2.078, 6.18, 8.343], [4.359, 2.685, 8.424], [-2.188, 6.335, 8.477], [0.138, 2.518, 8.441], [4.387, 0.171, 9.044], [8.536, 0.011, 9.161], [6.645, 3.757, 9.192], [2.299, 3.849, 9.739], [3.965, 5.908, 11.38], [0.22, 7.004, 11.589], [1.725, 2.139, 11.845], [-1.821, 3.899, 11.928], [-2.302, 6.662, 12.011], [5.476, 2.931, 13.88], [2.881, 3.04, 13.879], [-0.081, 2.976, 13.89], [1.33, 5.222, 13.976], [7.114, 0.761, 14.001], [4.215, 5.493, 13.952], [1.174, 0.446, 14.031], [4.203, 0.489, 13.972], [-1.417, 5.476, 14.058], [2.05, 6.741, 15.999], [2.094, 1.733, 16.073], [-2.344, 4.216, 16.077], [-0.903, 1.809, 16.092], [0.682, 4.151, 16.092], [3.412, 4.25, 16.093], [-3.73, 6.688, 16.083], [5.054, 1.714, 16.09], [-0.866, 6.803, 16.098], [-1.621, 2.915, 18.238], [2.72, 5.422, 18.219], [2.718, 0.391, 18.232], [-0.116, 5.48, 18.222], [-0.118, 0.479, 18.217], [4.226, 2.975, 18.241], [1.383, 3.041, 18.24], [-2.961, 5.567, 18.229], [5.734, 0.533, 18.217], [-0.12, 2.974, 20.381], [4.228, 5.486, 20.372], [4.224, 0.473, 20.369], [-1.615, 5.556, 20.388], [7.082, 0.546, 20.383], [2.736, 3.049, 20.393], [1.363, 0.395, 20.391], [5.724, 2.908, 20.393], [1.371, 5.41, 20.381], [-0.93, 1.723, 22.546], [3.411, 4.238, 22.544], [-0.931, 6.739, 22.534], [2.05, 1.73, 22.549], [-2.292, 4.234, 22.56], [2.051, 6.732, 22.543], [0.697, 4.233, 22.549], [-3.658, 6.732, 22.543], [5.029, 1.731, 22.533], [-1.586, 2.9, 24.718], [2.768, 5.416, 24.707], [2.72, 0.393, 24.668], [-0.129, 5.499, 24.699], [-0.122, 0.464, 24.691], [4.246, 2.985, 24.703], [1.373, 3.065, 24.727], [-3.005, 5.552, 24.718], [5.719, 0.556, 24.65]]}}], "notes_on_the_results": {"notes": ["in cell 1 the two interfaces together are rich in the semiconductor's anions, as the search could choose among a face's endings and add atoms; a real contact with fewer to draw on could have another barrier", "at electron barriers under 0.16 eV the Fermi level is inside r²SCAN's own conduction band, whose electrons may hold the barrier up", "the search could add or remove atoms at the chemical potentials given, as if from a reservoir, and the interface energy includes what that gained; had the two crystals been their only source, with pure elements left over, the same cells would give 2.01 J/m², or less if those elements reacted in turn", "the calculated gap is 0.2 to 0.4 eV narrower than the measured one"]}, "run_times": ["structure search with the learned potential PET-MAD (133 atoms): 1,036 s on 16 vCPUs (AMD EPYC).", "r²SCAN relaxation in our DFT code (133 atoms): 1,040 s on 16 vCPUs (Intel Xeon).", "r²SCAN single point in our DFT code (133 atoms): 2,083 s on 16 vCPUs (Intel Xeon)."]}